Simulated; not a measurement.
{"formula": "La2MnFeSi4", "space_group": "Amm2", "property": "Bader charges", "method": {"name": "r²SCAN, with Bader's analysis of the density", "program": "our DFT code", "known_error": "In our tests on over 100 crystals, our DFT code's and VASP's mean charges of an element differed by 0.01 e in the median, and by about 0.3 e at most, in perchlorates, where our DFT code's match a calculation with all the electrons."}, "notes": ["A Bader charge is not an oxidation state: in a salt it's usually smaller, and in an alloy it also counts how the atoms share the space.", "Our own script averages the atoms' charges, and gives any maximum of the density on a bond between two like atoms of a non-metal or metalloid to those atoms.", "Electrons between the atoms, as in an electride, count as an atom's unless the density has a maximum there.", "The remaining notes are on the crystal's structure and ground state.", "r²SCAN puts the magnetic metals Cr, Fe and Co too low in energy beside many of their compounds, so one that has been made can seem unstable, most of all where that element is among its competing phases.", "r²SCAN can give a metal moments that are too large, or that the real one lacks, and can choose the wrong order."], "caution": "The crystal's structure or ground state is in some doubt; see the notes after the results.", "values": {"mean_charges_e": {"La": 1.45, "Mn": 0.35, "Fe": -0.09, "Si": -0.79}, "mean_basin_volumes_Å3": {"La": 21.4, "Mn": 13.6, "Fe": 14.7, "Si": 20.4}}, "structure": {"cell": {"a": 4.128, "b": 4.26, "c": 17.346}, "sites": [["La", "2a", 0, 0, 0], ["La", "2b", 0.5, 0, 0.2055], ["Mn", "2a", 0, 0, 0.3522], ["Fe", "2b", 0.5, 0, 0.8529], ["Si", "2a", 0, 0, 0.6376], ["Si", "2a", 0, 0, 0.7828], ["Si", "2b", 0.5, 0, 0.4241], ["Si", "2b", 0.5, 0, 0.5675]], "relaxed_in": "r²SCAN", "starting_structure": "a calculated one from the Open Quantum Materials Database"}, "ground_state": {"method": "r²SCAN", "program": "our DFT code", "energy_above_hull_meV_per_atom": 15, "magnetic_order": "antiferromagnetic", "kind_of_order_is_decided_in_this_method": false}, "notes_on_the_results": {"notes": ["The remaining notes are on the crystal's structure and ground state.", "The magnetic order is undecided, since the lowest states are too close to rank with confidence.", "Against the structure on which the magnetic orders were first compared, the lowest one's relaxation strains the crystal by up to 1.8% and shifts atoms by up to 0.06 Å."]}, "run_times": {"this_property": ["Our DFT code, r²SCAN single point with Bader charges (16 atoms, 288 k-points, spin-polarised): 64 s on 16 vCPUs (AMD EPYC)."]}}